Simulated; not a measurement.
{"formula": "ThMgIr2H6", "space_group": "R-3m", "property": "relaxed structure and formation energy", "method": {"name": "r²SCAN", "program": "our DFT code", "known_error": "On compounds other than oxides and halides in our tests, it missed measured formation enthalpies by 0.06 eV per atom and volumes by 1.6% on average. Its competing phases and elements may have used any of our builds. Put on one zero, their energies agreed within 0.13 meV per atom in nine of ten, but about one magnetic run in fifty ended in another state."}, "notes": ["A learned potential took the relaxation's first steps, and DFT finished it. No distortion of lower symmetry was looked for, except any that an order of spins or orbitals brings, so the crystal may be unstable against one.", "The values with spin–orbit coupling rest on a further run, with no atom moved. All the others leave it out. In our tests on ThN and ThTe, the coupling raised the formation energy by 0.01 eV per atom in our DFT code, but by 0.06 and 0.03 in VASP.", "The hull is built from a list of measured and predicted phases of these elements, in the same method. Most of those were relaxed by a learned potential and then loosely by DFT, which in a few left the potential's cell as it was.", "In our tests the cohesive energies of 22 transition metals missed by 0.4 eV per atom on average, and a compound carries its elements' errors in proportion.", "In our tests the cohesive energies of Th to Cm missed by up to 1 eV per atom.", "The formation energy leaves out zero-point energy, which matters with so much hydrogen.", "The formation energy is relative to fcc Th, hcp Mg, fcc Ir and H₂ molecules.", "Our list of phases has no other structure of this formula, so none was compared.", "Thorium has no stable isotope, so this crystal is radioactive.", "With spin–orbit coupling a gap in r²SCAN is usually too narrow, so it needn't be nearer the real one than the gap without."], "structure": {"cell": {"a": 4.582, "c": 15.84}, "sites": [["Th", "3a", 0, 0, 0], ["Mg", "3b", 0, 0, 0.5], ["Ir", "6c", 0, 0, 0.2128], ["H", "18h", 0.1612, 0.8388, 0.396]], "relaxed_in": "r²SCAN", "before_relaxation": {"source": "a calculated one from the Alexandria database", "space_group": "R-3m", "cell": {"a": 4.584, "c": 15.846}, "sites": [["Th", "3a", 0, 0, 0], ["Mg", "3b", 0, 0, 0.5], ["Ir", "6c", 0, 0, 0.2129], ["H", "18h", 0.159, 0.841, 0.3949]]}}, "values": {"formation_energy_eV_per_atom": -0.544, "energy_above_hull_meV_per_atom": 0, "cohesive_energy_eV_per_atom": 4.14, "band_gap_eV": 0.76, "gap_is_direct": false, "least_direct_gap_eV": 1.54, "density_g_per_cm3": 11.19, "volume_Å3_per_atom": 9.6, "magnetic_order": "none", "formation_energy_with_spin_orbit_eV_per_atom": -0.541, "band_gap_with_spin_orbit_eV": 0.5, "least_direct_gap_with_spin_orbit_eV": 1.19, "dimensions_of_bonding": 3, "is_polar": false, "nearest_neighbours_Å": {"Ir–H": 1.64, "Mg–H": 2.09, "Th–H": 2.5}, "neighbours": {"Th": "12 H at 2.50 Å and 8 Ir (6 at 3.26 and 2 at 3.37 Å)", "Mg": "6 H at 2.09 Å", "Ir": "3 H at 1.64 Å, 3 Mg at 2.74 Å, 3 Ir at 3.02 Å and 4 Th (3 at 3.26 and 1 at 3.37 Å)", "H": "1 Ir at 1.64 Å, 1 Mg at 2.09 Å and 2 Th at 2.50 Å"}, "shortest_distances_of_other_pairs_Å": {"Th–Mg": 3.74}, "lowest_mixture_of_other_formulas": [{"formula": "Mg3Ir2H12", "space_group": "Cm", "share_of_atoms": 0.504, "formation_energy_eV_per_atom": -0.403, "structure_is_by_analogy": true}, {"formula": "ThIrH3", "space_group": "P2_1/m", "share_of_atoms": 0.37, "formation_energy_eV_per_atom": -0.608, "structure_is_from": "Alexandria"}, {"formula": "Th7Ir16", "space_group": "I-42m", "share_of_atoms": 0.085, "formation_energy_eV_per_atom": -0.833, "structure_is_by_analogy": true}, {"formula": "Mg3Ir2H6", "space_group": "P-3m1", "share_of_atoms": 0.041, "formation_energy_eV_per_atom": -0.484, "structure_is_from": "our own calculations"}], "energy_above_that_mixture_meV_per_atom": -25}, "notes_on_the_results": {"notes": ["Through its 12 H, Th shares edges with 6 Th, 6 Mg and 6 Ir. Through its 6 H, Mg shares edges with 6 Th, and corners with 6 Ir. Through its 3 H, Ir shares edges with 3 Th, and corners with 3 Mg.", "No moments survive from a start with parallel spins.", "The band gap is indirect, from the zone-boundary point k = (0, 0, 1.5) to the zone-boundary point k = (0.5, 0, 0.5). The least direct gap lies at a point near k = (0.02, 0.05, 1.48). Here k is in the reciprocal axes of the conventional cell.", "At its size, the gap in r²SCAN is typically 20 to 40% too narrow, by our tests, and can be under half the real one."]}, "run_times": {"relaxation_and_ground_state": ["The learned potential PET-MAD, first guess at the structure, which DFT may not use (10 atoms): 5 s on 4 vCPUs (AMD EPYC).", "Our DFT code, r²SCAN single point, 3 runs (10 atoms): from 7 s (448 k-points) to 14 s (108 k-points, spin-polarised) on 4 vCPUs (Intel Xeon), summing to 31 s.", "Our DFT code, r²SCAN relaxation (10 atoms, 108 k-points, 7 steps): 9 s on 4 vCPUs (Intel Xeon).", "Our DFT code, r²SCAN single point with band energies, 3 runs (10 atoms, 245 k-points): from 7 s (bands at 64 k-points) to 10 s (bands at 156 k-points) on 4 vCPUs (Intel Xeon), summing to 26 s.", "Our DFT code, r²SCAN+SOC single point with band energies, 2 runs (10 atoms, 196 k-points): 8 s (bands at 11 k-points) and 10 s (with a search for the band edges over many further k-points) on 16 vCPUs (Intel Xeon).", "Together these used 9.5 vCPU-minutes."]}}